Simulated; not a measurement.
{"formula": "LaTaO4", "space_group": "Pbca", "property": "elastic stiffness", "method": {"name": "r²SCAN, from the stresses under small strains with the atoms relaxed, at 0 K", "program": "dft", "known_error": "In our tests of r²SCAN on semiconductors and insulators without moments, the bulk modulus was typically 6% from the measured one (167 crystals), and the shear modulus 4%, mostly too high (57)."}, "notes": ["The values leave out spin–orbit coupling.", "The remaining notes are on the crystal's structure and ground state.", "A real form can lie above another if it is made at high pressure or temperature. DFT can also misrank two forms, as r²SCAN puts rutile above anatase, and hcp Co above bcc.", "In a wide-gap oxide of Ti, V, Nb, Ta, Mo or W, the gap in r²SCAN is typically 0 to 15% below the measured edge of absorption, by our tests."], "caution": "Some of these results are doubtful; see the notes after them.", "structure": {"cell": {"a": 7.523, "b": 7.962, "c": 11.1}, "sites": [["La", "8c", 0.247, 0.1275, 0.0262], ["Ta", "8c", 0.0003, 0.6156, 0.7503], ["O", "8c", 0.0021, 0.1265, 0.2472], ["O", "8c", 0.07, 0.122, 0.5801], ["O", "8c", 0.0685, 0.6266, 0.5793], ["O", "8c", 0.2499, 0.126, 0.8067]], "relaxed_in": "r²SCAN", "starting_structure": "a calculated one from the Materials Project"}, "values": {"bulk_modulus_GPa": null, "shear_modulus_GPa": null, "young_modulus_GPa": null, "poisson_ratio": null, "elastically_stable": null, "elastic_constants_GPa": null, "density_g_per_cm3": 7.67}, "ground_state": {"method": "r²SCAN", "program": "dft", "energy_above_hull_meV_per_atom": 19, "magnetic_order": "none"}, "notes_on_the_results": {"notes": ["A strain of about 1% moves atoms by up to 0.39 Å, and that cell ends about 8 meV per atom below the relaxed crystal. So the crystal is unstable, or only a small barrier keeps it from a lower structure, and there are no reliable elastic constants. Atoms of the site O1, counting that element's sites in the structure's order, move furthest, one of them roughly along [20−1], under the strain ε₂ = −1%, ε₅ = +1.5% (x along a and y in the plane of a and b).", "A linear fit to the stresses all the same gives, in GPa, C₁₁ = 325, C₁₂ = 92.8, C₁₃ = 86.9, C₂₂ = 189, C₂₃ = 115, C₃₃ = 175, C₄₄ = 64.7, C₅₅ = 48.5, C₆₆ = 74.8 (atoms relaxed under strains of about 1%, x along a and y in the plane of a and b). Hill's mean of those gives a bulk modulus of 139 GPa and a shear modulus of 59.8 GPa. These numbers may be far off, and don't count as results.", "That fit includes the lower structure's stress, so its numbers aren't this crystal's.", "The remaining notes are on the crystal's structure and ground state.", "The crystal's structure is within 0.1 Å of space group Pbcm.", "The crystal lies 19 meV per atom above another structure of this formula, a measured one (COD 1528966) in space group P2_1/c."]}, "run_times": {"this_property": ["r²SCAN relaxation in a fixed cell for the elastic constants, 6 runs (48 atoms, 36 k-points): from 80 s (6 steps) to 2.2 min (10 steps) on 16 vCPUs (AMD EPYC), summing to 10 min."]}}